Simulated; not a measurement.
{"material": "amorphous As₄₅Te₅₅", "family": "selector and phase-change alloys", "design": {"base": "Te", "second": "As", "second_percent": 45, "third": null, "third_percent": 0, "fourth": null, "fourth_percent": 0}, "nominal_atomic_percent": {"As": 45.0, "Te": 55.0}, "method": "One cell of this glass. A learned potential (a NEP) made a melt of about 100 atoms at 1400 K. The DFT code then cooled it on r²SCAN+rVV10's own forces, from 1200 to 300 K at 14 K/ps under 0.3 GPa, at Γ, with large-core PAW datasets, a cutoff of 300 eV, a smearing of 0.15 eV, steps of 12 fs and a loose convergence of the electrons. It then relaxed the atoms and the volume at 0 K, with its usual datasets. One cell's values scatter about the glass's. The load was chosen to bring six trial glasses near their measured densities when a learned potential cooled them. So fast a quench leaves more disorder than a real glass has, and the composition may really crystallise or unmix. The DFT code calculated the cells in r²SCAN+rVV10 at Γ, without spin. A cell counts as relaxed if no force is over 0.15 eV/Å. A learned potential proposes how the ions follow a strain or a field, and directions in which it slides are pinned. That can leave one cell's modulus a fifth too high. The moduli are Voigt's averages, an upper bound. Neighbours are counted within 0.4 Å of the sum of their covalent radii but not across four-membered rings, and their means are over the atoms. The mean bond length averages each kind of bond's median. The formation energy is from the elements' crystals, in the same build and at the same cutoff but on their own k-meshes, with no correction. The electrons' responses are plain r²SCAN's. ε∞ and the Born charges are by perturbation theory, on a shifted 2×2×2 mesh. The spectrum is the DFT code's, of independent electrons on a 2×2×2 mesh, with the empty bands raised by HSE06's shift. Tauc's line is fitted where α is 100,000 to 400,000 per cm. The index is at 1550 nm, from that spectrum alone. The index leaves out the defects' absorption, below the Tauc gap or under 0.25 eV in r²SCAN. From that cut up to the foot of the range of Tauc's fit, or to 0.2 eV above the cut if that is higher, ε₂ is capped by a curve of Tauc's form, (1 − cut/E)², which is scaled to meet the spectrum there, so that ε₂ falls to zero with no step. That shape is a choice. The cut, and the share of ε₂ that the cap keeps, are the whole glass's. A nearly gapless cell's index can be a fifth from the others'. In plain r²SCAN this cell's gap is 0.69 eV at Γ, but 0.55 eV on the spectrum's mesh, so a gap at Γ overstates its band gap.", "check_against_measurements": "None of these values has been checked against measurements.", "atoms_in_the_cell": {"As": 46, "Te": 56}, "density_g_per_cm3": 5.215, "youngs_modulus_gpa": null, "mean_coordination": 2.51, "mean_bond_length_angstrom": 2.627, "formation_energy_ev_per_atom": 0.1, "static_dielectric_constant": 19.653, "refractive_index": 3.864, "tauc_gap_ev": 0.881, "bulk_modulus_gpa": null, "shear_modulus_gpa": null, "electronic_dielectric_constant": 13.672, "hse06_gap_between_levels_at_gamma_ev": 1.036, "failures": [], "structure_relaxed_by_dft": {"cubic_cell_side_angstrom": 14.997, "positions_angstrom": {"As": [[11.443, 13.485, 13.38], [12.227, 4.583, 8.374], [11.743, 4.916, 12.695], [5.5, 12.641, 0.811], [10.61, 1.315, 12.117], [10.35, 14.439, 7.355], [2.721, 3.277, 6.033], [9.866, 10.443, 12.89], [7.034, 6.464, 4.954], [8.963, 6.341, 8.278], [11.541, 14.819, 1.821], [4.475, 5.614, 9.953], [5.244, 4.92, 7.713], [9.364, 6.713, 5.827], [12.029, 6.23, 2.247], [11.407, 12.205, 6.857], [2.295, 0.311, 3.529], [8.465, 5.679, 0.345], [0.707, 0.972, 0.972], [11.535, 12.603, 0.723], [10.712, 0.724, 5.315], [7.04, 8.492, 3.504], [7.593, 13.537, 1.846], [5.34, 14.839, 12.613], [1.056, 5.221, 8.474], [0.103, 7.728, 3.007], [13.37, 3.354, 10.248], [3.308, 1.096, 11.904], [4.36, 1.585, 2.976], [9.01, 12.84, 13.227], [10.491, 13.817, 3.819], [5.546, 7.163, 6.768], [14.13, 13.667, 5.344], [4.841, 14.9, 0.058], [11.672, 3.913, 14.948], [9.68, 11.927, 9.464], [12.227, 12.29, 4.547], [7.19, 8.032, 8.343], [1.353, 4.006, 4.011], [7.761, 11.748, 7.875], [5.849, 3.847, 11.008], [12.0, 1.575, 14.189], [12.301, 6.576, 9.847], [2.214, 12.335, 5.97], [5.848, 7.638, 10.416], [13.487, 13.362, 7.719]], "Te": [[1.874, 6.562, 14.501], [14.866, 6.63, 10.387], [11.85, 8.697, 8.338], [2.008, 4.621, 12.569], [3.439, 12.961, 3.696], [13.52, 9.357, 0.623], [12.714, 7.988, 4.107], [14.573, 1.804, 13.564], [10.817, 7.337, 13.281], [4.489, 1.897, 9.685], [1.806, 6.495, 4.708], [9.743, 4.155, 5.242], [6.793, 4.139, 1.651], [3.032, 3.614, 2.003], [12.084, 1.108, 9.978], [9.154, 11.496, 1.34], [7.744, 6.636, 11.89], [4.215, 12.538, 12.06], [1.782, 14.228, 10.553], [6.445, 10.775, 4.712], [2.674, 9.669, 1.112], [9.52, 3.702, 12.053], [14.98, 11.379, 8.53], [13.271, 1.13, 5.479], [5.104, 2.766, 5.168], [8.762, 9.76, 10.649], [2.375, 8.952, 9.42], [4.533, 3.7, 13.319], [14.191, 9.208, 7.002], [6.223, 11.32, 13.612], [8.631, 2.219, 2.231], [1.071, 10.174, 3.489], [2.299, 14.17, 14.761], [13.607, 7.518, 13.597], [0.555, 11.095, 14.829], [5.007, 7.595, 2.173], [1.708, 9.976, 11.934], [6.612, 7.427, 14.623], [1.831, 0.837, 6.085], [12.076, 4.04, 3.687], [14.189, 4.035, 0.711], [14.093, 13.999, 1.723], [12.18, 11.393, 12.035], [9.579, 7.192, 2.229], [3.944, 13.051, 7.824], [14.695, 14.07, 12.384], [3.589, 8.48, 13.364], [14.131, 5.154, 6.704], [7.673, 4.06, 8.149], [8.392, 0.367, 0.1], [8.999, 10.554, 5.876], [2.989, 9.83, 5.724], [7.765, 14.17, 6.909], [8.399, 13.745, 10.836], [4.548, 10.418, 8.468], [0.763, 2.767, 9.36]]}}, "notes_on_the_results": {"why_null": "Values of youngs_modulus_gpa, bulk_modulus_gpa and shear_modulus_gpa that aren't known to be sound are left out."}, "run_times": ["melt and quench on a learned NEP in LAMMPS, and an anneal on PET-MAD-S 1.6, of which only 4 hot melts are used here, 6 runs (98 to 102 atoms): 725 to 747 s each on 4 vCPUs (Intel Xeon).", "r²SCAN+rVV10 dynamics in the DFT code, for one of a quench's four stages, 16 runs (98 to 102 atoms): 152 to 205 s each on one H100.", "r²SCAN+rVV10 relaxation, 4 runs (98 to 102 atoms): 85 to 304 s each on 8 vCPUs (AMD EPYC, Intel Xeon).", "r²SCAN optical spectrum and HSE06 levels in the DFT code, 4 runs (98 to 102 atoms): 131 to 187 s each on 16 vCPUs (AMD EPYC).", "r²SCAN+rVV10 elastic constants in the DFT code, with the ions' moves proposed by the learned potential PET-MAD-S 1.6, 4 runs (98 to 102 atoms): 182 to 337 s each on 16 vCPUs (AMD EPYC, Intel Xeon).", "r²SCAN response to a field in the DFT code, 3 runs (98 to 102 atoms): 24 to 36 s each on one H100.", "r²SCAN+rVV10 force constants in the DFT code, along moves proposed by the learned potential PET-MAD-S 1.6, 3 runs (98 to 102 atoms): 164 to 203 s each on 16 vCPUs (AMD EPYC, Intel Xeon)."]}